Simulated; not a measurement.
{"formula": "MnGe2O6", "space_group": "P4_2/mnm", "property": "magnetic ground state among collinear orders", "method": {"name": "r²SCAN+U (U = 1.7 eV on Mn)", "program": "dft", "known_error": "On oxides and halides with a U in our tests, it told rightly whether a magnet has a net moment or is an antiferromagnet in 158 of 184, missed measured ordered moments by 0.3 μB on average, and gave an order to 10 of 11 that really have none. Its competing phases and elements may have used one too. Put on one zero, their energies agreed within 0.13 meV per atom in nine of ten, but about one magnetic run in fifty ended in another state."}, "notes": ["The moments are spins alone, and a site's is that within a sphere whose radius is about 0.4 of its atom's shortest bond.", "In our tests on oxides, the gap in r²SCAN with a U missed measured ones by 0.5 eV on average, and was about as often too wide as too narrow."], "caution": "Some of these results are doubtful; see the notes after them.", "structure": {"cell": {"a": 4.403, "c": 8.645}, "sites": [["Mn", "2a", 0, 0, 0], ["Ge", "4e", 0, 0, 0.3334], ["O", "4f", 0.3065, 0.3065, 0], ["O", "8j", 0.3059, 0.3059, 0.3322]], "relaxed_in": "r²SCAN+U (U = 1.7 eV on Mn)", "starting_structure": "a calculated one from the Alexandria database"}, "values": {"magnetic_order": "ferromagnetic", "kind_of_order_is_decided_in_this_method": true, "net_moment_μB_per_formula_unit": 3.0, "magnetisation_T": 0.42, "site_moments_μB": {"Mn": 2.6}, "list_of_orders": [{"order": "parallel spins", "energy_meV_per_magnetic_atom": 0}, {"order": "spins opposed in half of the Mn–Mn pairs at 4.40 Å and half at 5.33 Å", "energy_meV_per_magnetic_atom": 0.6}, {"order": "spins opposed in 3/4 of the Mn–Mn pairs at 4.40 Å and half at 5.33 Å", "energy_meV_per_magnetic_atom": 1.6}, {"order": "spins opposed in all of the Mn–Mn pairs at 4.40 Å and half at 5.33 Å", "energy_meV_per_magnetic_atom": 2.6}]}, "ground_state": {"method": "r²SCAN+U", "program": "dft", "energy_above_hull_meV_per_atom": 0}, "notes_on_the_results": {"notes": ["By their coarse meshes of k-points, the list's energies can be several meV off.", "This is the lowest state found from seven collinear starts. The list's distances and energies, per Mn, are from rougher runs with fewer k-points, on the structure relaxed from parallel spins. With the full k-points, and relaxed only where that promised a gain, the best other state lies 0.8 meV per Mn higher. The gap depends on the magnetic order: on the k-points of the final runs in r²SCAN+U, an order with opposed spins at +0.8 meV per Mn has a gap about 0.4 eV wider than the given order's. The list leaves out further states, from +3.6 up."]}}